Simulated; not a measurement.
{"formula": "Li5PaO5", "space_group": "C2/m", "property": "refractive index and optical absorption", "method": {"name": "r²SCAN with spin–orbit coupling, by independent particles, with the shift that would give HSE06's gap without the coupling, and without excitons, local fields or phonons", "program": "dft", "known_error": "In our tests it missed 15 measured gaps of compounds of Tl, Pb or Bi by 0.4 eV on average, mostly too low, and eight refractive indices were 4% too high."}, "notes": ["Each transition is smeared by 0.1 eV, which limits how well an onset is placed.", "r²SCAN misplaces the f levels of Pa, so the transitions from or to them are unreliable.", "The remaining notes are on the crystal's structure and ground state.", "Few compounds of Pa have been made, so a missing competing phase is likelier than usual.", "Where empty 5f levels set the gap, that in r²SCAN can be far narrower than a hybrid functional's, and we haven't tested it against measurement.", "With spin–orbit coupling a gap in r²SCAN is usually too narrow, so it needn't be nearer the real one than the gap without."], "structure": {"cell": {"a": 10.162, "b": 4.373, "c": 6.1, "beta": 111.26}, "sites": [["Li", "2a", 0, 0, 0], ["Li", "4i", 0.2792, 0, 0.1528], ["Li", "4i", 0.3093, 0, 0.642], ["Pa", "2c", 0, 0, 0.5], ["O", "2d", 0, 0.5, 0.5], ["O", "4i", 0.1483, 0, 0.3153], ["O", "4i", 0.1739, 0, 0.8235]], "relaxed_in": "r²SCAN", "starting_structure": "a calculated one from the Alexandria database"}, "values": {"refractive_index_at_long_wavelengths": 1.78, "electronic_permittivity": 3.16, "refractive_index_at_589_nm": 1.81, "refractive_index_at_589_nm_by_polarisation": {"at 15° from c": 1.79, "along b": 1.8, "at 36° from a": 1.83}, "birefringence_at_long_wavelengths": 0.035, "birefringence_at_589_nm": 0.038, "abbe_number": 40, "onset_of_direct_absorption_at_1_per_μm_eV": 4.97, "onset_above_band_gap_eV": 0.26, "onset_of_direct_absorption_at_10_per_μm_eV": 5.99, "direct_absorption_at_589_nm_per_μm": 0, "efficiency_of_an_ideal_solar_cell_0.5_μm_thick_by_direct_absorption_percent": 0.0}, "ground_state": {"method": "r²SCAN", "program": "dft", "energy_above_hull_meV_per_atom": 19, "magnetic_order": "none"}, "notes_on_the_results": {"notes": ["Every transition is moved up by 1.25 eV, which without the coupling would make the least direct gap 5.13 eV, as in HSE06. The coupling narrows r²SCAN's least direct gap by 0.24 eV, to 3.64 eV, which the shift makes 4.89 eV. It narrows r²SCAN's band gap by 0.29 eV, and the same change turns the 4.99 eV in HSE06 into 4.71 eV.", "Some polarisation reaches 1 per μm at 4.94 eV, and at 5.05 eV all of them do, a spread of 0.11 eV. The first polarisation lies at 32° from a and the last at 7° from c, 86° apart.", "Up to 12 eV, the mean ε₂, smoothed by 0.1 eV, has a peak of 4.4 at 10.6 eV.", "Without the coupling, by the same functional and shift, absorption would reach 1 per μm at 5.24 eV, which is 0.25 eV above its band gap of 4.99 eV; the spread between polarisations would be 0.62 eV; the index at 589 nm would be 1.81; the Abbe number would be 39.8; a film's efficiency would be 0.0%."]}, "run_times": {"this_property": ["r²SCAN single point (11 atoms, 72 k-points): 7 s on 4 vCPUs (Intel Xeon).", "HSE06 single point with band energies (11 atoms, 36 k-points, bands at 6 k-points): 41 s on 16 vCPUs (Intel Xeon).", "r²SCAN+SOC single point with band energies (11 atoms, 72 k-points, with a search for the band edges over many further k-points): 7 s on 16 vCPUs (Intel Xeon).", "r²SCAN+SOC single point with independent-particle optics (11 atoms, 240 k-points, 6,480-point k-mesh for the optics, 84 empty bands): 22 min on 32 vCPUs (Intel Xeon).", "r²SCAN single point with independent-particle optics (11 atoms, 240 k-points, 6,480-point k-mesh for the optics, 71 bands): 59 s on 16 vCPUs (Intel Xeon).", "r²SCAN single point with independent-particle optics (11 atoms, 135 k-points, 71 bands, k·p interpolation between the k-points): 43 s on 4 vCPUs (Intel Xeon).", "Together these used 12 vCPU-hours."]}}